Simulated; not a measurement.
{"formula": "BaCaMnTe3", "space_group": "Cmcm", "property": "infrared spectrum", "method": {"name": "r²SCAN+rVV10, from the harmonic vibrations at Γ and the Born charges, with those charges from Berry phases, and with the electronic permittivity in PBEsol+U (U = 3.9 eV on Mn)", "program": "dft", "known_error": "In our tests of r²SCAN on 200 measured infrared and Raman lines of 41 crystals, half of the frequencies were within 1.6% and nine in ten within 7%, soft ones worst, but no intensity was compared with a measurement; none of those tests was on a magnet."}, "notes": ["By symmetry, the optical modes are 5Ag + 4B1g + B2g + 5B3g, seen in Raman spectra alone; 6B1u + 6B2u + 4B3u, seen in infrared spectra alone; and 2Au, seen in neither.", "Only a few kinds of bond are examined in naming a mode's motion, so it may also stretch others.", "The magnetic order has less symmetry than the atoms, and the modes are averaged over its domains, so any splitting that it causes is left out.", "The lines are at their harmonic, transverse frequencies. Stability away from Γ wasn't calculated. Intensities are areas, averaged over directions and for a mole of the formula as it's written. A relative one has the largest as 100, and is null where symmetry forbids the line. Brackets give the direction of the field that is absorbed. Only the main shares of the kinetic energy are given.", "The values leave out spin–orbit coupling.", "The remaining notes are on the crystal's structure and ground state.", "Without a U, the gap in r²SCAN+rVV10 of a compound with moments on an open d shell can be several times too narrow.", "With spin–orbit coupling a gap in r²SCAN+rVV10 is usually too narrow, so it needn't be nearer the real one than the gap without.", "r²SCAN+rVV10 can choose the wrong magnetic order, or give one to a crystal that really has none."], "caution": "Some of these results are doubtful; see the notes after them.", "values": {"infrared_active_lines": 16, "strongest_line_cm-1": 156, "its_intensity_km_per_mol": 275, "total_intensity_km_per_mol": 987, "highest_polar_longitudinal_frequency_cm-1": 224, "lines": [{"frequency_cm-1": 29, "symmetry": "B1u (∥ c)", "relative_intensity": 4, "raman_active": false, "kinetic_energy": "Te 56%, Ba 31%"}, {"frequency_cm-1": 42, "symmetry": "B3g", "relative_intensity": null, "raman_active": true, "kinetic_energy": "Ba 55%, Te 42%"}, {"frequency_cm-1": 46, "symmetry": "B1g", "relative_intensity": null, "raman_active": true, "kinetic_energy": "Te 49%, Ba 39%"}, {"frequency_cm-1": 47, "symmetry": "Ag", "relative_intensity": null, "raman_active": true, "kinetic_energy": "Te 51%, Ba 35%"}, {"frequency_cm-1": 58, "symmetry": "Au", "relative_intensity": null, "raman_active": false, "kinetic_energy": "Te 87%"}, {"frequency_cm-1": 69, "symmetry": "B3g", "relative_intensity": null, "raman_active": true, "kinetic_energy": "Te 54%, Mn 23%, Ba 23%"}, {"frequency_cm-1": 75, "symmetry": "B3u (∥ a)", "relative_intensity": 0, "raman_active": false, "kinetic_energy": "Te 79%, Mn 16%"}, {"frequency_cm-1": 78, "symmetry": "B1g", "relative_intensity": null, "raman_active": true, "kinetic_energy": "Te 68%, Mn 16%, Ba 15%"}, {"frequency_cm-1": 78, "symmetry": "B1u (∥ c)", "relative_intensity": 0, "raman_active": false, "kinetic_energy": "Te 83%"}, {"frequency_cm-1": 80, "symmetry": "B1u (∥ c)", "relative_intensity": 17, "raman_active": false, "kinetic_energy": "Te 47%, Ba 45%"}, {"frequency_cm-1": 81, "symmetry": "B2u (∥ b)", "relative_intensity": 3, "raman_active": false, "kinetic_energy": "Te 77%"}, {"frequency_cm-1": 82, "symmetry": "B2g", "relative_intensity": null, "raman_active": true, "kinetic_energy": "Te 100%"}, {"frequency_cm-1": 86, "symmetry": "Ag", "relative_intensity": null, "raman_active": true, "kinetic_energy": "Ba 49%, Te 44%"}, {"frequency_cm-1": 86, "symmetry": "B3u (∥ a)", "relative_intensity": 17, "raman_active": false, "kinetic_energy": "Ba 76%"}, {"frequency_cm-1": 91, "symmetry": "B2u (∥ b)", "relative_intensity": 36, "raman_active": false, "kinetic_energy": "Ba 64%, Te 34%"}, {"frequency_cm-1": 94, "symmetry": "B1g", "relative_intensity": null, "raman_active": true, "kinetic_energy": "Te 53%, Ba 45%"}, {"frequency_cm-1": 96, "symmetry": "B3g", "relative_intensity": null, "raman_active": true, "kinetic_energy": "Te 88%"}, {"frequency_cm-1": 106, "symmetry": "Ag", "relative_intensity": null, "raman_active": true, "kinetic_energy": "Te 89%"}, {"frequency_cm-1": 113, "symmetry": "B3g", "relative_intensity": null, "raman_active": true, "kinetic_energy": "Te 91%"}, {"frequency_cm-1": 114, "symmetry": "B2u (∥ b)", "relative_intensity": 8, "raman_active": false, "kinetic_energy": "Te 89%"}, {"frequency_cm-1": 119, "symmetry": "Ag", "relative_intensity": null, "raman_active": true, "kinetic_energy": "Te 94%"}, {"frequency_cm-1": 156, "symmetry": "B3u (∥ a)", "relative_intensity": 100, "raman_active": false, "kinetic_energy": "Ca 80%, Te 17%"}, {"frequency_cm-1": 157, "symmetry": "Au", "relative_intensity": null, "raman_active": false, "kinetic_energy": "Ca 87%"}, {"frequency_cm-1": 159, "symmetry": "B1u (∥ c)", "relative_intensity": 50, "raman_active": false, "kinetic_energy": "Ca 66%, Mn 19%"}, {"frequency_cm-1": 162, "symmetry": "B2u (∥ b)", "relative_intensity": 6, "raman_active": false, "kinetic_energy": "Ca 63%, Mn 22%"}, {"frequency_cm-1": 169, "symmetry": "B1g", "relative_intensity": null, "raman_active": true, "kinetic_energy": "Mn 70%, Te 30%", "motion": "stretches Mn–Te"}, {"frequency_cm-1": 170, "symmetry": "B3u (∥ a)", "relative_intensity": 16, "raman_active": false, "kinetic_energy": "Mn 67%, Te 27%", "motion": "stretches Mn–Te"}, {"frequency_cm-1": 191, "symmetry": "Ag", "relative_intensity": null, "raman_active": true, "kinetic_energy": "Mn 77%, Te 22%", "motion": "stretches Mn–Te"}, {"frequency_cm-1": 194, "symmetry": "B1u (∥ c)", "relative_intensity": 58, "raman_active": false, "kinetic_energy": "Ca 55%, Mn 23%, Te 22%"}, {"frequency_cm-1": 195, "symmetry": "B2u (∥ b)", "relative_intensity": 32, "raman_active": false, "kinetic_energy": "Ca 68%, Mn 22%"}, {"frequency_cm-1": 203, "symmetry": "B3g", "relative_intensity": null, "raman_active": true, "kinetic_energy": "Mn 73%, Te 25%", "motion": "stretches Mn–Te"}, {"frequency_cm-1": 211, "symmetry": "B1u (∥ c)", "relative_intensity": 4, "raman_active": false, "kinetic_energy": "Ca 50%, Mn 35%", "motion": "stretches Mn–Te"}, {"frequency_cm-1": 220, "symmetry": "B2u (∥ b)", "relative_intensity": 10, "raman_active": false, "kinetic_energy": "Ca 54%, Mn 32%", "motion": "stretches Mn–Te"}]}, "structure": {"cell": {"a": 4.559, "b": 15.016, "c": 11.677}, "sites": [["Ba", "4c", 0, 0.2487, 0.25], ["Ca", "4a", 0, 0, 0], ["Mn", "4c", 0, 0.532, 0.25], ["Te", "4c", 0, 0.9273, 0.25], ["Te", "8f", 0, 0.3604, 0.565]], "relaxed_in": "r²SCAN+rVV10", "starting_structure": "a calculated one from the Open Quantum Materials Database"}, "ground_state": {"method": "r²SCAN+rVV10", "program": "dft", "energy_above_hull_meV_per_atom": 10, "magnetic_order": "antiferromagnetic"}, "notes_on_the_results": {"notes": ["Those differ slightly, which adds to the error of any difference between the runs, and can by itself fail a check.", "HSE06 gave no electronic permittivity. The response to a field didn't converge with the k-points of our usual mesh, and no finer one was run. So PBEsol stood in for HSE06, with a U of 3.9 eV on Mn. In our tests PBEsol+U's value was 8 to 34% above HSE06's in seven magnets, and 81% in one with a narrow gap, so it doesn't compare well with another crystal's in HSE06.", "The Born charges, as means over directions and each element's atoms, are 2.81 for Ba, 2.13 for Ca, 1.59 for Mn and −2.18 for Te. A line's dipole needn't follow from the mean Born charges, since their principal values run from 1.43 to 2.60 for Ca and from −2.73 to −1.82 for Te.", "The remaining notes are on the crystal's structure and ground state.", "The ground state's band edges weren't searched for again with spin–orbit coupling, so its gap with that may be too wide."]}, "run_times": {"this_property": ["r²SCAN+rVV10 finite-difference Γ-point phonons with their ground state (24 atoms, 20 k-points, spin-polarised): 8.5 min on 16 vCPUs (AMD EPYC).", "r²SCAN+rVV10 single point with Berry-phase polarisation, 22 runs (24 atoms, 48 k-points, spin-polarised): 31 s to 2.8 min each on 16 vCPUs, summing to 35 min.", "HSE06 single point (24 atoms, 6 k-points, spin-polarised): 74 s on 16 vCPUs (Intel Xeon).", "HSE06 DFPT permittivity and Born charges with their ground state (24 atoms, 6 k-points, spin-polarised): 34 min on 32 vCPUs (AMD EPYC).", "PBEsol+U single point (24 atoms, 12 k-points, spin-polarised): 36 s on 4 vCPUs (AMD EPYC).", "PBEsol+U single point (24 atoms, 48 k-points, spin-polarised): 18 s on 16 vCPUs (Intel Xeon).", "PBEsol+U single point with band energies, 2 runs (24 atoms, 48 k-points, spin-polarised): 66 s (bands at 26 k-points) and 2.3 min (bands at 63 k-points) on 16 vCPUs (Intel Xeon).", "PBEsol+U DFPT permittivity and Born charges with their ground state (24 atoms, 6 k-points, spin-polarised): 3.9 min on 16 vCPUs (Intel Xeon).", "PBEsol+U DFPT permittivity and Born charges with their ground state (24 atoms, 20 k-points, further k-points of its own for the field's response, spin-polarised): 97 s on 16 vCPUs (AMD EPYC).", "Together these used 33 vCPU-hours."]}}